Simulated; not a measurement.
{"subject": "Segregation of O as an interstitial, at charge 0, to the Σ9 (221)[1-10] symmetric tilt boundary of Si (diamond)", "series": ["Guests as interstitials at the Σ9 (221)[1-10] symmetric tilt boundary of Si (diamond), in which the guest or its charge changes", "O as an interstitial, at charge 0, at the grain boundaries of Si (diamond), in which the boundary changes"], "method": "Plane-wave PAW r²SCAN, at a cutoff of 540 eV, with no spin–orbit coupling, zero-point energy or entropy. The periodic cell has 204 sites and one guest for every 1.33 nm² of the boundary, 11.5 Å from its images. Its size is fixed, and its second boundary is 15.5 Å away. The learned potential PET-MAD proposed forms at the boundary from 79 starts. r²SCAN relaxed 9 of those forms, mostly the likeliest to be lowest, and then 9 distortions of its lowest. The perfect crystal, in a cell of 216 sites, was searched likewise. Throughout, the perfect crystal included, the guest is an added atom. It may prefer another sort of site, which isn't compared here. A guest beside a vacancy wasn't tried, and a large one may lie lower there. Relaxations ran to 0.015 eV/Å, looser than the program's default, on 4 k-points with a Gaussian smearing of 0.01 eV. Each energy is a single point, with a search for lower electronic states, extrapolated to no smearing. The other cells' meshes are about as dense. The other methods are such single points on r²SCAN's lowest structures, scaled to their own volume of Si: HSE06 (510 eV, lengths × 0.999), DD-PBE0 (510 eV, lengths × 1.0024) and PBEsol (510 eV, lengths × 0.9978). DD-PBE0 is the dielectric-dependent hybrid, with 8.5% of exact exchange, from r²SCAN's ε∞ of the crystal. The hybrids' search is the program's lighter one, without its test of stability. Levels are one-electron energies, averaged over the k-points and counted from the perfect crystal's valence edge in the same method. Up to four near the gap are listed, if they lie in it or have a fifth of their weight near the guest. Neighbours are an element's atoms up to 1.25 times as far as its nearest. A Bader charge is left out where the program warned that the basins are ill-defined. A segregation energy is a form's energy less that of the guest's lowest form in the perfect crystal, so a negative one means that the boundary binds it. Whether the guest would dissolve or precipitate isn't tested.", "known_errors": "In our tests on 11 cases in semiconductors, twice the area moved the lowest segregation energy by 0.02 eV on average (5% of the mean size, and at most 0.15 eV). Harder searches on other potentials found a form over 0.05 eV lower, in the bulk or at the boundary, in none of 20 random cases.", "lab_check": "Too few measurements could be compared to pass or fail our segregation energies in semiconductors. The mean error of r²SCAN was 0.62 eV for 3 enthalpies in polycrystalline Si (52% of their size, with all of ours too weakly bound). The median of three of our higher-energy boundaries stood for a polycrystal.", "clean_boundary": {"method": "r²SCAN", "crystal": "diamond", "sigma": 9, "disorientation_deg": 38.94, "energy_J_m2": 0.226, "excess_volume_A": 0.08, "roomiest_hole_radius_A": 2.63, "roomiest_hole_radius_in_the_bulk_A": 2.36, "repeat_in_coincidence_cells": 1, "found_by": "A search of 747 trials on interatomic potentials, ranked by the learned PET-MAD, varied the grains' slide, the boundary's number of atoms and its repeat, at the crystal's composition. r²SCAN relaxed the lowest candidates, and this is the lowest of those that ended soundly, or the simplest that ties with it."}, "gap_of_the_perfect_crystal_eV": {"r²SCAN": 0.77, "HSE06": 1.14, "DD-PBE0": 0.99, "PBEsol": 0.47}, "in_the_perfect_crystal": [{"form": "interstitial", "r²SCAN": {"nearest_site_of_the_clean_cell_A": 1.19, "guest_to_neighbours_A": {"Si": [1.61, 1.61]}, "guest_Voronoi_volume_A3": 18.9, "largest_move_of_the_host_A": 0.42, "guest_Bader_charge_e": -1.73, "levels": []}, "HSE06": {"levels": []}}], "at_the_boundary": [{"form": "interstitial, 0.8 Å from the plane", "such_places_per_nm2": 4.5, "r²SCAN": {"nearest_site_of_the_clean_cell_A": 1.36, "guest_to_neighbours_A": {"Si": [1.64, 1.65]}, "guest_Voronoi_volume_A3": 20.0, "largest_move_of_the_host_A": 0.33, "levels": [], "segregation_energy_eV": -0.51}, "HSE06": {"levels": []}}, {"form": "interstitial, 0.2 Å from the plane", "such_places_per_nm2": 4.5, "r²SCAN": {"nearest_site_of_the_clean_cell_A": 1.41, "guest_to_neighbours_A": {"Si": [1.65, 1.65]}, "guest_Voronoi_volume_A3": 19.6, "largest_move_of_the_host_A": 0.3, "levels": [], "segregation_energy_eV": -0.46}}, {"form": "interstitial, 2.1 Å from the plane", "such_places_per_nm2": 4.5, "r²SCAN": {"nearest_site_of_the_clean_cell_A": 1.35, "guest_to_neighbours_A": {"Si": [1.63, 1.65]}, "guest_Voronoi_volume_A3": 20.0, "largest_move_of_the_host_A": 0.35, "guest_Bader_charge_e": -1.71, "levels": [], "segregation_energy_eV": -0.38}}, {"form": "interstitial, 1.6 Å from the plane", "such_places_per_nm2": 4.5, "r²SCAN": {"nearest_site_of_the_clean_cell_A": 1.28, "guest_to_neighbours_A": {"Si": [1.62, 1.63]}, "guest_Voronoi_volume_A3": 20.8, "largest_move_of_the_host_A": 0.38, "levels": [], "segregation_energy_eV": -0.18}}, {"form": "interstitial, 3.6 Å from the plane", "such_places_per_nm2": 4.5, "r²SCAN": {"nearest_site_of_the_clean_cell_A": 1.18, "guest_to_neighbours_A": {"Si": [1.61, 1.61]}, "guest_Voronoi_volume_A3": 19.2, "largest_move_of_the_host_A": 0.43, "levels": [], "segregation_energy_eV": -0.11}}, {"form": "interstitial, 2.8 Å from the plane", "such_places_per_nm2": 4.5, "r²SCAN": {"nearest_site_of_the_clean_cell_A": 1.17, "guest_to_neighbours_A": {"Si": [1.61, 1.62]}, "guest_Voronoi_volume_A3": 18.8, "largest_move_of_the_host_A": 0.45, "levels": [], "segregation_energy_eV": -0.04}}], "lowest_form": {"segregation_energy_eV": {"r²SCAN": -0.51, "HSE06": -0.5, "DD-PBE0": -0.48, "PBEsol": -0.45}, "agreement": "The methods agree on the sign. In r²SCAN, HSE06, DD-PBE0 and PBEsol the boundary binds the guest. They span 0.06 eV, or 12% of the largest."}, "structure": {"about": "The lowest form at the boundary, relaxed in r²SCAN, in Å, from the guest outwards. The boundary is normal to z.", "cell": [[11.549, 0.0, 0.0], [0.0, 11.549, 0.0], [0.0, 0.0, 31.003]], "atoms": "O 0.00 0.00 0.00; Si 0.00 0.45 -1.58; Si 0.00 0.88 1.40; Si 0.00 -1.00 2.72; Si 0.00 -1.56 -2.70; Si -1.94 1.72 -1.91; Si 1.94 1.72 -1.91; Si -1.94 2.21 1.55; Si 1.94 2.21 1.55; Si -1.91 -2.22 2.11; Si 1.91 -2.22 2.11; Si -1.92 -2.79 -2.09; Si 1.92 -2.79 -2.09; Si -1.90 -3.54 0.16; Si 1.90 -3.54 0.16; Si -1.91 3.53 -0.40; Si 1.91 3.52 -0.40; Si -3.85 0.51 -1.26; Si 3.85 0.51 -1.26; Si -3.85 0.88 1.10; Si 3.85 0.88 1.10; Si -3.85 -0.97 2.50; Si 3.85 -0.97 2.50; Si -3.85 -1.50 -2.50; Si 3.85 -1.50 -2.50; Si 0.00 4.81 -0.81; Si 0.00 -0.23 4.90; Si 0.00 -4.88 0.58; Si 0.00 -0.87 -4.94; Si -1.93 2.38 -4.12; Si 1.94 2.38 -4.12; Si -1.93 3.00 3.78; Si 1.93 3.00 3.78; Si -1.93 1.08 5.19; Si 1.93 1.08 5.19; Si -1.93 -4.06 3.55; Si 1.93 -4.06 3.55; Si -1.93 0.41 -5.39; Si 1.93 0.41 -5.39; Si 0.00 3.66 -4.48; Si 0.00 4.29 4.19; Si 0.00 -5.26 2.94; Si -3.85 -0.22 4.75; Si 3.85 -0.22 4.75; Si -1.93 -4.71 -3.48; Si 1.93 -4.71 -3.48; Si -3.83 4.80 -0.81; Si 3.84 4.80 -0.81; Si -3.85 -0.85 -4.81; Si 3.85 -0.85 -4.81; Si -3.83 -4.88 0.57; Si 3.83 -4.88 0.57; Si -5.77 1.72 -1.86; Si 0.00 5.55 -3.06; Si -5.77 2.20 1.52; Si -5.77 -2.23 2.09; Si 0.00 -2.15 6.24; Si -5.77 -2.79 -2.07; Si -5.77 3.55 -0.40; Si -5.77 -3.58 0.16; Si 0.00 -2.78 -6.27; Si -3.86 3.66 -4.49; Si 3.86 3.66 -4.49; Si -1.93 -3.40 5.77; Si 1.93 -3.40 5.77; Si -3.86 4.28 4.19; Si 3.86 4.28 4.19; Si -3.85 -5.26 2.94; Si 3.85 -5.26 2.94; Si -1.93 -4.05 -5.76; Si 1.93 -4.05 -5.76; Si -3.85 5.54 -3.06; Si 3.85 5.54 -3.06; Si -5.77 2.37 -4.09; Si -5.77 2.98 3.75; Si -3.85 -2.12 6.15; Si 3.85 -2.12 6.15; Si -3.85 -2.75 -6.19; Si 3.85 -2.75 -6.19; Si -5.77 1.08 5.16; Si -5.77 0.41 -5.37; Si -1.93 1.74 7.45; Si 1.93 1.74 7.45; Si -5.77 -4.06 3.54; Si -1.93 1.06 -7.66; Si 1.93 1.06 -7.66; Si 0.00 4.29 -6.73; Si 0.00 4.93 6.49; Si -5.77 -4.70 -3.47; Si 0.00 2.36 -8.09; Si 0.00 3.03 7.88; Si 0.00 -1.50 8.46; Si 0.00 -2.11 -8.52; Si -5.77 -3.40 5.76; Si -3.86 4.29 -6.73; Si 3.86 4.29 -6.73; Si 1.93 -0.20 8.81; Si -1.93 -0.20 8.81; Si -3.86 4.93 6.49; Si 3.86 4.93 6.49; Si 1.93 -5.37 7.05; Si -1.93 -5.37 7.05; Si -5.77 -4.05 -5.75; Si -1.93 5.57 -7.12; Si 1.93 5.57 -7.12; Si -3.85 2.36 -8.09; Si 3.86 2.36 -8.09; Si -3.86 3.03 7.88; Si 3.86 3.03 7.88; Si -1.93 -0.85 -9.05; Si 1.93 -0.85 -9.05; Si -3.85 -1.49 8.40; Si 3.85 -1.49 8.40; Si -3.85 -2.10 -8.47; Si 3.85 -2.10 -8.47; Si -5.77 1.73 7.44; Si -5.77 1.06 -7.65; Si 0.00 -3.43 9.79; Si -5.77 -0.20 8.80; Si -5.77 -5.36 7.05; Si 0.00 -4.08 -9.78; Si 1.93 -4.72 9.33; Si -1.93 -4.72 9.33; Si -5.77 5.58 -7.13; Si -5.77 -0.85 -9.04; Si 0.00 3.01 -10.36; Si 0.00 3.68 10.15; Si -1.93 -5.35 -9.37; Si 1.93 -5.35 -9.37; Si -3.85 -3.42 9.76; Si 3.85 -3.42 9.76; Si -1.93 0.43 11.05; Si 1.93 0.43 11.05; Si -3.85 -4.06 -9.75; Si 3.85 -4.06 -9.75; Si -3.85 3.01 -10.36; Si 3.85 3.01 -10.36; Si -3.85 3.68 10.16; Si 3.85 3.68 10.16; Si -1.93 -0.19 -11.34; Si 1.93 -0.19 -11.34; Si 0.00 1.71 11.43; Si -1.93 4.31 -10.78; Si 1.93 4.31 -10.78; Si 0.00 1.10 -11.76; Si -5.77 -4.71 9.33; Si 1.93 4.93 10.72; Si -1.93 4.93 10.72; Si 3.85 1.71 11.43; Si -3.85 1.71 11.43; Si -5.77 -5.34 -9.37; Si 0.00 -2.77 12.05; Si -3.85 1.10 -11.76; Si 3.85 1.10 -11.76; Si 0.00 -3.41 -11.98; Si -5.77 0.43 11.04; Si -1.93 -1.46 12.46; Si 1.93 -1.46 12.46; Si -5.77 -0.19 -11.34; Si -1.92 -2.20 -12.58; Si 1.92 -2.20 -12.58; Si 3.85 -2.76 12.04; Si -3.85 -2.76 12.04; Si -5.77 4.32 -10.78; Si -3.85 -3.40 -11.97; Si 3.85 -3.40 -11.97; Si -5.77 4.93 10.72; Si -5.77 -1.46 12.45; Si 0.00 2.37 13.64; Si -5.77 -2.20 -12.57; Si 1.93 5.06 -13.02; Si -1.93 5.06 -13.02; Si 0.00 1.89 -13.98; Si 0.00 -4.68 13.44; Si -1.93 5.58 13.02; Si 1.93 5.58 13.02; Si -3.85 2.37 13.65; Si 3.85 2.37 13.65; Si 0.00 -5.24 -13.43; Si -3.85 1.89 -13.98; Si 3.85 1.89 -13.98; Si 3.85 -4.67 13.44; Si -3.85 -4.67 13.44; Si -1.93 3.57 14.25; Si 1.93 3.57 14.25; Si -1.93 -0.71 14.69; Si 1.93 -0.71 14.69; Si -1.93 3.20 -14.40; Si 1.93 3.20 -14.40; Si -3.85 -5.23 -13.43; Si 3.85 -5.23 -13.43; Si 0.00 0.54 15.10; Si -5.77 5.06 -13.02; Si -1.92 -2.57 -14.93; Si 1.92 -2.57 -14.93; Si -5.77 5.59 13.02; Si -3.85 0.54 15.10; Si 3.85 0.54 15.10; Si -5.77 3.58 14.25; Si -5.77 -0.72 14.69; Si 0.00 -3.89 -15.35; Si -5.77 3.20 -14.40; Si -5.77 -2.57 -14.93; Si -3.85 -3.88 -15.35; Si 3.85 -3.88 -15.35"}, "run_times": ["relaxations with the learned potential PET-MAD, which propose the guest's sites, 2 runs (204 to 216 atoms): 289 to 312 s each on 16 vCPUs (AMD EPYC, Intel Xeon).", "r²SCAN relaxation, 24 runs (204 to 217 atoms): 115 to 465 s each on 8 vCPUs (AMD EPYC).", "r²SCAN single point, with a search for lower electronic states, in the DFT code, 8 runs (204 to 217 atoms): 19 to 24 s each on one H200.", "r²SCAN band edges of the perfect crystal (2 atoms): 3 s on 16 vCPUs (AMD EPYC).", "HSE06 stresses of the perfect crystal, for its lattice, in the DFT code (2 atoms): 7 s on 16 vCPUs (AMD EPYC).", "HSE06 single point, with a search for lower electronic states, in the DFT code, 4 runs (204 to 217 atoms): 41 to 52 s each on one H200.", "HSE06 band edges of the perfect crystal (2 atoms): 4 s on 16 vCPUs (AMD EPYC).", "r²SCAN electronic permittivity of the perfect crystal (2 atoms): 3 s on 16 vCPUs (AMD EPYC).", "DD-PBE0 stresses of the perfect crystal, for its lattice, in the DFT code (2 atoms): 12 s on 16 vCPUs (AMD EPYC).", "DD-PBE0 single point, with a search for lower electronic states, in the DFT code, 4 runs (204 to 217 atoms): 52 to 57 s each on one H200.", "DD-PBE0 band edges of the perfect crystal (2 atoms): 6 s on 16 vCPUs (AMD EPYC).", "PBEsol stresses of the perfect crystal, for its lattice, in the DFT code (2 atoms): 3 s on 16 vCPUs (AMD EPYC).", "PBEsol single point, with a search for lower electronic states, in the DFT code, 3 runs (204 to 217 atoms): 14 to 17 s each on one H200.", "PBEsol single point, with a search for lower electronic states, in the DFT code (216 atoms): 13 s on one H100.", "PBEsol band edges of the perfect crystal (2 atoms): 3 s on 16 vCPUs (AMD EPYC).", "r²SCAN relaxation (205 atoms): 395 s on 16 vCPUs (Intel Xeon 6975P-C).", "r²SCAN single point, with a search for lower electronic states, in the DFT code (205 atoms): 499 s on 16 vCPUs (Intel Xeon)."]}